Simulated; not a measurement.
{"material": "amorphous Si₉₃Ca₇ oxynitride with 51% N", "nominal_atomic_percent": {"Ca": 2.76, "N": 30.9, "O": 29.69, "Si": 36.65}, "how_its_cells_were_made": "The learned potential PET-MAD-S 1.6 cooled 6 melts of about 102 atoms (starting temperature 3900 to 4200 K) at 86 to 92 K/ps, with its pressure corrected to DFT's, to 45% of their starting temperature, and then to 300 K in a few ps. VASP, in r²SCAN+rVV10 without spin, then relaxed each glass's atoms and volume at 0 K. Springs kept the hot anions from pairing. So fast a quench leaves more disorder than a real glass has, and the composition may really crystallise or unmix.", "cell": "Number 3 of 6. One cell's values scatter about the glass's.", "atoms_in_the_cell": {"Ca": 2, "N": 30, "O": 29, "Si": 36}, "structure": {"method": "A learned potential's quench, last relaxed in r²SCAN+rVV10 by our DFT code.", "cubic_cell_side_angstrom": 10.625, "positions_angstrom": {"Ca": [[7.62, 8.42, 2.78], [9.62, 8.96, 10.48]], "N": [[4.98, 8.37, 7.93], [8.79, 10.16, 3.97], [2.38, 7.07, 7.79], [5.0, 6.35, 6.56], [9.64, 8.85, 8.09], [7.77, 4.48, 9.76], [2.73, 2.45, 8.38], [6.01, 6.47, 9.61], [2.14, 0.0, 7.25], [6.28, 1.18, 1.08], [6.22, 0.85, 4.24], [10.06, 7.69, 1.81], [4.65, 2.36, 3.05], [1.77, 9.42, 1.77], [10.48, 3.63, 9.24], [2.14, 6.91, 2.8], [9.05, 6.55, 9.48], [1.94, 5.39, 9.82], [2.11, 1.45, 2.16], [7.75, 10.08, 6.44], [9.92, 0.91, 7.97], [7.56, 7.24, 7.28], [3.82, 2.43, 5.72], [2.11, 0.27, 10.13], [3.37, 8.33, 10.06], [3.06, 8.34, 5.56], [2.15, 4.47, 7.15], [4.2, 6.31, 3.96], [8.88, 7.69, 5.05], [10.15, 4.97, 0.73]], "O": [[5.77, 9.37, 10.5], [7.84, 6.39, 1.19], [6.19, 8.2, 5.01], [1.64, 3.04, 0.42], [4.36, 0.11, 8.85], [7.42, 3.24, 7.4], [10.43, 6.27, 7.28], [4.26, 4.66, 9.21], [10.45, 1.27, 0.11], [0.35, 10.04, 5.78], [6.92, 6.0, 4.25], [9.29, 5.57, 3.27], [8.32, 2.07, 9.63], [1.05, 8.08, 10.18], [0.62, 8.56, 4.0], [7.96, 9.71, 1.13], [7.74, 10.36, 9.28], [2.46, 10.55, 4.33], [4.31, 10.37, 2.44], [5.85, 2.48, 9.38], [1.02, 2.14, 6.18], [8.64, 4.67, 5.6], [3.93, 2.46, 0.58], [5.75, 4.15, 0.72], [1.55, 6.2, 5.29], [8.43, 1.93, 5.39], [2.91, 4.3, 2.38], [6.29, 3.45, 5.06], [4.22, 6.14, 1.05]], "Si": [[6.97, 10.45, 0.14], [9.4, 4.83, 9.75], [7.71, 3.33, 5.81], [1.37, 5.95, 6.88], [7.27, 3.09, 8.97], [1.39, 1.42, 0.59], [5.56, 6.6, 4.94], [2.18, 9.8, 5.72], [4.99, 5.33, 10.49], [2.51, 2.83, 6.6], [9.89, 9.13, 4.67], [0.85, 4.33, 10.57], [3.3, 2.74, 2.09], [8.53, 5.97, 4.63], [9.45, 6.15, 1.76], [0.58, 0.75, 6.87], [5.99, 6.97, 7.9], [5.5, 0.91, 2.66], [5.52, 2.54, 0.34], [9.89, 1.99, 9.34], [2.66, 7.04, 4.45], [7.78, 0.48, 4.93], [2.79, 4.17, 8.71], [7.52, 8.41, 5.98], [2.14, 9.28, 0.11], [9.24, 7.26, 7.93], [2.91, 0.77, 8.64], [0.92, 8.06, 2.46], [2.7, 10.57, 2.73], [3.79, 7.6, 6.96], [3.45, 5.84, 2.45], [2.22, 7.11, 9.48], [8.69, 10.21, 7.92], [7.53, 6.12, 10.21], [5.11, 2.34, 4.72], [4.66, 9.21, 9.36]]}}, "density": {"method": "The volume that VASP's r²SCAN+rVV10 gave after the learned potential's quench.", "known_error": "It was 4% from the measured density (root mean square) in 45 oxide glasses and dense films.", "g_per_cm3": 2.73}, "thermal_conductivity": {"method": "Calculated by the harmonic theory of Allen and Feldman, in r²SCAN+rVV10 without spin, by our plane-wave PAW DFT code. That relaxed the cell's atoms again at its volume, to 0.003 eV/Å, and found its force constants by perturbation theory, at 500 eV and Γ. They were interpolated to 4×4×4 wavevectors, with the long-ranged forces of the Born charges. A mode's diffusivity sums its couplings to the others by the heat flux, and we gave that sum's delta function a Gaussian's standard deviation of 1.8 meV, which is four spacings of the lower half of the modes. The modes have Bose–Einstein statistics, and the structure is frozen at every temperature. Anharmonicity, the long free paths of sound waves, any electrons' heat and a film's interfaces are left out.", "known_error": "It usually reads low, and it failed its check on films. For about 55 bulk oxide glasses at room temperature, it gave a median 0.8 of the measured value, and 0.65 to 1.1 for eight in ten. About a quarter of those were measured as diffusivities, which we multiplied by our own heat capacities. For 19 oxide and nitride films the median was 0.8 too, but that range was 0.5 to 1.6, and it predicted the changes between one laboratory's films no better than assuming none. In–Zn and In–Ga–Zn oxides read 0.45 to 0.75, and no oxide of Hf or Zr could be checked. Other temperatures are nearly unchecked, and the cold values can be much lower still, as Si₃N₄'s was at 100 K.", "at_300_k_w_per_m_k": 1.14, "along_x_y_and_z_at_300_k_w_per_m_k": [1.05, 1.12, 1.24], "by_temperature_w_per_m_k": {"100 K": 0.451, "150 K": 0.701, "200 K": 0.889, "250 K": 1.03, "300 K": 1.14, "400 K": 1.28, "500 K": 1.37, "600 K": 1.43}}, "dielectric_response": {"method": "Perturbation theory in r²SCAN+rVV10 by our DFT code, on a shifted 2×2×2 mesh, with the ions' part from the harmonic modes at Γ. One soft mode can dominate that part in a cell.", "known_error": "These weren't themselves checked against measurements. In 356 oxide cells both constants were a median 2% above those of a method in VASP, whose static constant erred by about 25% against measured oxides. That one was 1.6 to 1.8 times too high for five of nine films with much La or Zr, and only 0.4 to 0.6 of the four highest measured constants, those of Nb₂O₅, SrTa₂O₆, LaLuO₃ and a bismuth borate.", "electronic_dielectric_constant": 3.13, "static_dielectric_constant": 6.48, "mean_born_charges_e": {"Ca": 2.39, "N": -2.21, "O": -1.88, "Si": 3.22}}, "run_times": ["r²SCAN+rVV10 relaxation, perturbation theory with a field and Allen–Feldman sums in our DFT code (97 atoms): 333 s on 16 vCPUs (AMD EPYC)."]}